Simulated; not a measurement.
{"formula": "La2Ag3ZnSn4", "space_group": "P-4m2", "property": "optical response and colour of a metal", "method": {"name": "r²SCAN", "program": "dft", "known_error": "In our tests on 21 metals, its reflectance near 633 nm missed the measured one by 4 percentage points in the median, but by 19 to 28 in copper, TiN and AuAl₂, and in an earlier test by 38 in VN."}, "notes": ["The spectrum is that of independent particles, without local fields or spin–orbit coupling. The free electrons' damping isn't calculated, but taken as 0.1 eV. The transitions between bands are smeared by 0.1 eV, and their lifetimes, which would smooth peaks and dips, are left out.", "A reflectance is a flat surface's at normal incidence, and the colour is that of its mirror reflection in daylight. They and ε are means over polarisations. The film is free-standing and has that mean ε, and the sunlight is AM1.5G. The sphere is far smaller than the wavelength, and a value for a range is a mean over photon energy.", "r²SCAN puts the filled d bands of Ag too high, so any transitions from them begin too low, in a true metal by some tenths of an eV. r²SCAN misplaces the f levels of La, so the transitions from or to them are unreliable.", "The lowest plasmon is taken as the first energy at which ε₁ rises through zero with an ε₂ under 2, or under 5 if that zero is sharp. The strongest peak of energy loss can lie far higher. Over 8 eV ε₁ often grazes zero, so the plasmon can be many eV wide, and another zero could have counted. Its energy hasn't been tested against measurement."], "values": {"unscreened_plasma_energy_of_free_electrons_eV": 3.9, "least_unscreened_plasma_energy_over_polarisations_eV": 1.73, "polarisation_of_plasmon_and_onset": "across c", "lowest_plasmon_eV": 12.32, "interband_onset_eV": null, "reflectance_percent": {"450 nm": 56, "550 nm": 54, "633 nm": 56, "650 nm": 56}, "permittivity_at_633_nm": {"ε1": 0.63, "ε2": 23}, "interband_ε2": {"0.5 eV": 29, "0.75 eV": 32, "1 eV": 23, "1.25 eV": 26, "1.5 eV": 25, "2 eV": 23, "3 eV": 15, "5 eV": 5.9}, "colour_CIELAB": {"L*": 79, "a*": 1, "b*": -1, "C*": 1}, "sunlight_absorbed_by_an_opaque_piece_percent": 42, "daylight_through_a_10_nm_film_percent": 21, "width_of_hyperbolic_range_eV": 0.0, "absorption_of_a_small_sphere_in_water_um2_per_um3": {"400 to 700 nm": 14, "700 to 1350 nm": 5.1}, "mean_interband_ε2_from_800_to_2500_nm": 26}, "structure": {"cell": {"a": 4.556, "c": 11.731}, "sites": [["La", "2g", 0, 0.5, 0.2405], ["Ag", "1a", 0, 0, 0], ["Ag", "2g", 0, 0.5, 0.6414], ["Zn", "1b", 0.5, 0.5, 0], ["Sn", "1c", 0.5, 0.5, 0.5], ["Sn", "1d", 0, 0, 0.5], ["Sn", "2g", 0, 0.5, 0.8674]], "relaxed_in": "r²SCAN", "starting_structure": "a calculated one from the Alexandria database"}, "ground_state": {"method": "r²SCAN", "program": "dft", "energy_above_hull_meV_per_atom": 25, "magnetic_order": "none"}, "notes_on_the_results": {"notes": ["The free electrons' plasma energy is 3.90 eV (4.6 across c and 1.7 along c). The plasmon is given for light polarised across c, where the crystal conducts best. That polarisation's ε₁ first rises through zero at 1.41 eV, but with an ε₂ of 21 that is too damped to count as a plasmon. The lowest zero that is sharp, or has little loss, is the plasmon at 12.32 eV.", "For light polarised across c, the ε₂ of the transitions between bands is already over 1 at 0.3 eV, the lowest energy that is looked at, so no onset is given. A clear window, in which it stays under 1 just above the plasmon, is looked for only where the plasmon lies under 5 eV.", "At 633 nm, by axis, ε is −0.14 + 23i across c and 2.2 + 23i along c.", "The absorption of a small sphere of it in water has no strong, clear peak between 0.5 and 5 eV, but rises to 89 μm² per μm³ by 5 eV. The sphere's plasmon needs ε₁ near −3.5 and a small ε₂.", "From 1.95 eV to 3.29 eV, ε₁ is negative for one polarisation and positive for another, and that is the widest of several such stretches. But to count as hyperbolic it has to be larger in size than ε₂ in both, and no such range is 0.05 eV wide. Within that stretch it comes nearest at 2.10 eV, where ε is −1.4 + 22i across c and 1.4 + 21i along c."]}, "run_times": {"this_property": ["r²SCAN single point with independent-particle optics (10 atoms, 256 k-points, 128-point k-mesh for the optics, 166 bands, k·p interpolation between the k-points): 2.4 min on 4 vCPUs (AMD EPYC)."]}}